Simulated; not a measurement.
{"series": "The Pt–Ta system: Hall coefficients", "what_changes": "the structure, and the share of Ta where the formulas differ", "about": "These values are gathered from the members' own records, and the series may have further members that aren't given here. A pair of members is compared in the methods that have both. The methods disagree on it if two put it in opposite orders, each by more than any stated margin, and it's otherwise too close to tell if one is within that margin. Signs are counted likewise. A percentage is null where the mean size is within the margin. Agreement between methods doesn't show that they're right.", "quantities": [{"quantity": "the mean weak-field Hall coefficient at 295 K, for equal mean free paths, in 1e-10 m³/C", "methods_and_checks": ["Plane-wave PAW DFT, on perfect crystals at zero pressure, some of which may really be disordered, or stable only at another pressure or temperature. The main method is r²SCAN. Every method takes the main one's 0 K lattice. The transport is semiclassical, and the scattering isn't calculated: all states are assumed to have equal paths. The mean is a third of the Hall tensor's trace, and is negative for electrons. Our Hall coefficients missed their lab check, which was fixed beforehand for equal paths. In 15 nonmagnetic compounds at room temperature, two of them silicides and none an aluminide, the main method's differed from the measured ones by a median 59%, with one sign wrong, and 5 of 14 elements' signs were wrong too. For equal times the compounds' differed by 57%, with no sign wrong. With the phonons' own scattering they differed by 39%, with no sign wrong, in the 14 that gave a value. Most of the measurements are of films or were read off figures, and three doubtful ones were left out. Other studies of three of our worst misses, which we looked for only afterwards, differ from those used by up to tenfold and lie nearer to ours, so these figures may overstate our errors up to twofold."], "members": [{"member": "TaPt3 (P2_1/m)", "note": "For a field along at least one axis, the Hall coefficient's sign depends on the scattering. In r²SCAN its ρλ differs 2.1-fold between directions, so a polycrystal's Hall coefficient can lie far from this mean.", "r²SCAN": -5.08, "PBEsol": -5.88, "LAK": -5.05, "HSE06": -5.73, "r²SCAN with spin–orbit coupling": -4.82}, {"member": "TaPt3 (Pmmn)", "note": "In HSE06 the program warned of a possible lower state, with a gap or unpaired spins, though true metals can get that warning too. None was searched for. In r²SCAN its ρλ differs 2.3-fold between directions, so a polycrystal's Hall coefficient can lie far from this mean.", "r²SCAN": 2.01, "PBEsol": 2.45, "LAK": 1.26, "HSE06": 1.97, "r²SCAN with spin–orbit coupling": 2.83}, {"member": "TaPt2 (Cmcm)", "note": "In HSE06 the program warned of a possible lower state, with a gap or unpaired spins, though true metals can get that warning too. None was searched for.", "r²SCAN": 1.26, "PBEsol": 1.23, "LAK": 1.23, "HSE06": 1.42, "r²SCAN with spin–orbit coupling": 1.18}], "agreement": {"margin": 0.05, "all methods": {"on_each_member's_sign": {"agree": 3, "disagree": 0}, "on_each_pair's_order": {"agree": 2, "disagree": 0, "too_close_to_tell": 1}}, "PBEsol against r²SCAN": {"on_each_member's_sign": {"agree": 3, "disagree": 0}, "on_each_pair's_order": {"agree": 3, "disagree": 0}, "mean_difference": -0.13, "mean_absolute_difference_as_percent_of_the_mean_size": 15.2, "mean_absolute_difference_in_changes_between_members_as_percent_of_their_mean_size": 17.5}, "LAK against r²SCAN": {"on_each_member's_sign": {"agree": 3, "disagree": 0}, "on_each_pair's_order": {"agree": 2, "disagree": 0, "too_close_to_tell": 1}, "mean_difference": -0.25, "mean_absolute_difference_as_percent_of_the_mean_size": 9.7, "mean_absolute_difference_in_changes_between_members_as_percent_of_their_mean_size": 11.0}, "HSE06 against r²SCAN": {"on_each_member's_sign": {"agree": 3, "disagree": 0}, "on_each_pair's_order": {"agree": 3, "disagree": 0}, "mean_difference": -0.177, "mean_absolute_difference_as_percent_of_the_mean_size": 10.2, "mean_absolute_difference_in_changes_between_members_as_percent_of_their_mean_size": 11.4}, "r²SCAN with spin–orbit coupling against r²SCAN": {"on_each_member's_sign": {"agree": 3, "disagree": 0}, "on_each_pair's_order": {"agree": 3, "disagree": 0}, "mean_difference": 0.333, "mean_absolute_difference_as_percent_of_the_mean_size": 13.9, "mean_absolute_difference_in_changes_between_members_as_percent_of_their_mean_size": 12.7}}}, {"quantity": "the mean weak-field Hall coefficient at 295 K, for equal relaxation times, in 1e-10 m³/C", "methods_and_checks": ["Plane-wave PAW DFT, on perfect crystals at zero pressure, some of which may really be disordered, or stable only at another pressure or temperature. The main method is r²SCAN. Every method takes the main one's 0 K lattice. The transport is semiclassical, and the scattering isn't calculated: all states are assumed to have equal times. The mean is a third of the Hall tensor's trace, and is negative for electrons. Our Hall coefficients missed their lab check, which was fixed beforehand for equal paths. In 15 nonmagnetic compounds at room temperature, two of them silicides and none an aluminide, the main method's differed from the measured ones by a median 59%, with one sign wrong, and 5 of 14 elements' signs were wrong too. For equal times the compounds' differed by 57%, with no sign wrong. With the phonons' own scattering they differed by 39%, with no sign wrong, in the 14 that gave a value. Most of the measurements are of films or were read off figures, and three doubtful ones were left out. Other studies of three of our worst misses, which we looked for only afterwards, differ from those used by up to tenfold and lie nearer to ours, so these figures may overstate our errors up to twofold."], "members": [{"member": "TaPt3 (P2_1/m)", "note": "For a field along at least one axis, the Hall coefficient's sign depends on the scattering. In r²SCAN its ρλ differs 2.1-fold between directions, so a polycrystal's Hall coefficient can lie far from this mean.", "r²SCAN": -0.311, "PBEsol": -1.05, "LAK": -0.5, "HSE06": 0.318, "r²SCAN with spin–orbit coupling": -0.403}, {"member": "TaPt3 (Pmmn)", "note": "In HSE06 the program warned of a possible lower state, with a gap or unpaired spins, though true metals can get that warning too. None was searched for. In r²SCAN its ρλ differs 2.3-fold between directions, so a polycrystal's Hall coefficient can lie far from this mean.", "r²SCAN": 4.71, "PBEsol": 4.86, "LAK": 3.75, "HSE06": 3.84, "r²SCAN with spin–orbit coupling": 6.26}, {"member": "TaPt2 (Cmcm)", "note": "In HSE06 the program warned of a possible lower state, with a gap or unpaired spins, though true metals can get that warning too. None was searched for.", "r²SCAN": 2.29, "PBEsol": 2.53, "LAK": 1.89, "HSE06": 2.01, "r²SCAN with spin–orbit coupling": 2.47}], "agreement": {"margin": 0.05, "all methods": {"on_each_member's_sign": {"agree": 2, "disagree": 1}, "on_each_pair's_order": {"agree": 3, "disagree": 0}}, "PBEsol against r²SCAN": {"on_each_member's_sign": {"agree": 3, "disagree": 0}, "on_each_pair's_order": {"agree": 3, "disagree": 0}, "mean_difference": -0.116, "mean_absolute_difference_as_percent_of_the_mean_size": 15.4, "mean_absolute_difference_in_changes_between_members_as_percent_of_their_mean_size": 19.5}, "LAK against r²SCAN": {"on_each_member's_sign": {"agree": 3, "disagree": 0}, "on_each_pair's_order": {"agree": 3, "disagree": 0}, "mean_difference": -0.516, "mean_absolute_difference_as_percent_of_the_mean_size": 21.2, "mean_absolute_difference_in_changes_between_members_as_percent_of_their_mean_size": 15.4}, "HSE06 against r²SCAN": {"on_each_member's_sign": {"agree": 2, "disagree": 1}, "on_each_pair's_order": {"agree": 3, "disagree": 0}, "mean_difference": -0.174, "mean_absolute_difference_as_percent_of_the_mean_size": 24.3, "mean_absolute_difference_in_changes_between_members_as_percent_of_their_mean_size": 29.9}, "r²SCAN with spin–orbit coupling against r²SCAN": {"on_each_member's_sign": {"agree": 3, "disagree": 0}, "on_each_pair's_order": {"agree": 3, "disagree": 0}, "mean_difference": 0.546, "mean_absolute_difference_as_percent_of_the_mean_size": 24.9, "mean_absolute_difference_in_changes_between_members_as_percent_of_their_mean_size": 32.7}}}, {"quantity": "the transverse magnetoresistance at 295 K, in 10 T and for a path of 10 nm, in %", "methods_and_checks": ["Plane-wave PAW DFT, on perfect crystals at zero pressure, some of which may really be disordered, or stable only at another pressure or temperature. The main method is r²SCAN. Every method takes the main one's 0 K lattice. The transport is semiclassical, and the scattering isn't calculated: all states are assumed to have equal paths. It's a mean over three axes at right angles, and has no lab check."], "members": [{"member": "TaPt3 (P2_1/m)", "r²SCAN": 1.7, "PBEsol": 1.7, "LAK": 1.6, "HSE06": 1.5, "r²SCAN with spin–orbit coupling": 1.4}, {"member": "TaPt3 (Pmmn)", "note": "In HSE06 the program warned of a possible lower state, with a gap or unpaired spins, though true metals can get that warning too. None was searched for.", "r²SCAN": 1.3, "PBEsol": 1.3, "LAK": 1.1, "HSE06": 1.2, "r²SCAN with spin–orbit coupling": 1.2}, {"member": "TaPt2 (Cmcm)", "note": "In HSE06 the program warned of a possible lower state, with a gap or unpaired spins, though true metals can get that warning too. None was searched for.", "r²SCAN": 0.52, "PBEsol": 0.52, "LAK": 0.51, "HSE06": 0.57, "r²SCAN with spin–orbit coupling": 0.95}], "agreement": {"margin": 0.01, "all methods": {"on_each_member's_sign": {"agree": 3, "disagree": 0}, "on_each_pair's_order": {"agree": 3, "disagree": 0}}, "PBEsol against r²SCAN": {"on_each_member's_sign": {"agree": 3, "disagree": 0}, "on_each_pair's_order": {"agree": 3, "disagree": 0}, "mean_difference": 0.0, "mean_absolute_difference_as_percent_of_the_mean_size": 0.0, "mean_absolute_difference_in_changes_between_members_as_percent_of_their_mean_size": 0.0}, "LAK against r²SCAN": {"on_each_member's_sign": {"agree": 3, "disagree": 0}, "on_each_pair's_order": {"agree": 3, "disagree": 0}, "mean_difference": -0.103, "mean_absolute_difference_as_percent_of_the_mean_size": 8.8, "mean_absolute_difference_in_changes_between_members_as_percent_of_their_mean_size": 16.1}, "HSE06 against r²SCAN": {"on_each_member's_sign": {"agree": 3, "disagree": 0}, "on_each_pair's_order": {"agree": 3, "disagree": 0}, "mean_difference": -0.0833, "mean_absolute_difference_as_percent_of_the_mean_size": 9.9, "mean_absolute_difference_in_changes_between_members_as_percent_of_their_mean_size": 21.2}, "r²SCAN with spin–orbit coupling against r²SCAN": {"on_each_member's_sign": {"agree": 3, "disagree": 0}, "on_each_pair's_order": {"agree": 3, "disagree": 0}, "mean_difference": 0.01, "mean_absolute_difference_as_percent_of_the_mean_size": 23.6, "mean_absolute_difference_in_changes_between_members_as_percent_of_their_mean_size": 61.9}}}, {"quantity": "the mean weak-field Hall coefficient at 295 K, for the phonons' own scattering, in 1e-10 m³/C", "methods_and_checks": ["Plane-wave PAW DFT, on perfect crystals at zero pressure, some of which may really be disordered, or stable only at another pressure or temperature. The main method is r²SCAN. The linearised Boltzmann equation was solved at 295 K, at each functional's own 0 K lattice and without spin–orbit coupling, with harmonic phonons and their couplings from density-functional perturbation theory. It leaves out thermal expansion, anharmonicity, defects and all other scattering. The mean is a third of the Hall tensor's trace, and is negative for electrons. Our Hall coefficients missed their lab check, which was fixed beforehand for equal paths. In 15 nonmagnetic compounds at room temperature, two of them silicides and none an aluminide, the main method's differed from the measured ones by a median 59%, with one sign wrong, and 5 of 14 elements' signs were wrong too. For equal times the compounds' differed by 57%, with no sign wrong. With the phonons' own scattering they differed by 39%, with no sign wrong, in the 14 that gave a value. Most of the measurements are of films or were read off figures, and three doubtful ones were left out. Other studies of three of our worst misses, which we looked for only afterwards, differ from those used by up to tenfold and lie nearer to ours, so these figures may overstate our errors up to twofold."], "members": [{"member": "TaPt3 (Pmmn)", "note": "In HSE06 the program warned of a possible lower state, with a gap or unpaired spins, though true metals can get that warning too. None was searched for. In r²SCAN its ρλ differs 2.3-fold between directions, so a polycrystal's Hall coefficient can lie far from this mean.", "r²SCAN": 8.28}, {"member": "TaPt2 (Cmcm)", "note": "In HSE06 the program warned of a possible lower state, with a gap or unpaired spins, though true metals can get that warning too. None was searched for.", "r²SCAN": 3.12}]}]}